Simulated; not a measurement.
{"material": "amorphous As₁₈P₉Se₅₂Te₂₁", "nominal_atomic_percent": {"As": 18.0, "P": 9.0, "Se": 52.0, "Te": 21.0}, "how_its_cells_were_made": "A learned potential (a NEP) cooled 6 melts of about 100 atoms (starting temperature 1200 K) at 0.7 K/ps, under 0.3 GPa, and another, PET-MAD, annealed them. VASP, in r²SCAN+rVV10 without spin, then relaxed each glass's atoms and volume at 0 K. The melts were cooled under a load, which was chosen to bring six trial glasses near their measured densities. So fast a quench leaves more disorder than a real glass has, and the composition may really crystallise or unmix.", "cell": "Number 1 of 6. One cell's values scatter about the glass's.", "atoms_in_the_cell": {"As": 17, "P": 9, "Se": 50, "Te": 20}, "structure": {"method": "A learned potential's quench, last relaxed in r²SCAN+rVV10 by our DFT code.", "cubic_cell_side_angstrom": 14.211, "positions_angstrom": {"As": [[1.7, 1.66, 9.79], [11.87, 11.94, 8.7], [8.63, 10.87, 6.73], [2.41, 7.21, 0.61], [6.53, 1.03, 10.81], [9.14, 4.63, 4.32], [5.15, 8.81, 3.77], [2.51, 3.59, 2.51], [1.61, 6.08, 9.84], [13.28, 7.69, 12.42], [11.21, 2.81, 6.65], [4.79, 4.27, 10.82], [4.3, 5.06, 6.36], [7.27, 12.98, 1.92], [2.5, 9.4, 9.46], [1.79, 0.13, 1.0], [9.59, 1.44, 12.33]], "P": [[13.94, 2.49, 4.69], [7.55, 1.87, 1.12], [11.29, 4.79, 12.6], [8.13, 6.86, 6.96], [3.46, 10.12, 6.51], [10.49, 6.73, 6.99], [10.51, 12.19, 3.2], [1.16, 4.68, 7.99], [14.0, 0.18, 7.05]], "Se": [[6.75, 0.11, 14.13], [1.51, 7.87, 12.62], [7.79, 12.28, 8.47], [8.88, 3.19, 6.26], [7.29, 9.28, 2.74], [7.46, 6.3, 4.89], [11.21, 8.83, 7.04], [9.63, 2.34, 0.4], [5.74, 5.57, 12.62], [6.38, 7.54, 11.51], [8.74, 5.89, 1.34], [13.51, 11.27, 10.4], [4.57, 6.65, 2.89], [13.13, 12.33, 6.63], [4.75, 2.16, 12.01], [1.61, 13.89, 8.32], [0.46, 0.28, 11.35], [11.61, 2.66, 11.78], [3.76, 10.09, 2.23], [3.56, 1.72, 1.3], [13.1, 5.49, 11.35], [11.07, 5.6, 8.67], [7.27, 5.61, 8.47], [2.38, 4.77, 0.39], [8.19, 2.78, 10.93], [14.08, 3.02, 8.85], [11.73, 2.0, 4.38], [2.51, 11.9, 5.4], [1.38, 9.59, 7.33], [3.59, 7.18, 9.12], [3.99, 9.81, 12.53], [12.25, 4.66, 0.47], [6.37, 3.61, 1.26], [5.48, 1.34, 8.71], [9.48, 12.22, 1.18], [7.26, 8.9, 7.41], [3.19, 13.26, 13.61], [2.42, 4.39, 11.32], [0.69, 0.41, 4.93], [0.42, 7.36, 1.98], [12.58, 10.04, 0.26], [7.81, 0.81, 3.13], [6.94, 11.02, 11.38], [11.73, 14.19, 9.55], [11.04, 5.98, 4.9], [10.56, 9.86, 3.37], [0.19, 5.88, 6.51], [4.29, 10.78, 8.55], [2.8, 3.36, 7.21], [0.17, 2.84, 2.47]], "Te": [[10.08, 0.66, 7.71], [5.43, 3.23, 4.73], [11.16, 6.79, 1.33], [0.06, 1.45, 13.6], [2.62, 6.32, 4.68], [7.36, 7.97, 0.54], [6.62, 14.05, 6.76], [12.85, 13.02, 2.53], [13.33, 8.72, 9.97], [6.93, 11.78, 4.89], [6.03, 10.7, 13.81], [4.21, 0.87, 5.42], [10.1, 8.82, 12.49], [3.97, 12.43, 3.35], [12.61, 9.26, 4.7], [0.07, 9.91, 2.2], [1.83, 11.09, 13.25], [9.47, 11.3, 11.49], [13.0, 12.62, 13.99], [8.79, 7.12, 10.6]]}}, "density": {"method": "The volume that VASP's r²SCAN+rVV10 gave after the learned potential's quench.", "known_error": "It was about 4% under the measured density in 32 chalcogenide glasses and films.", "g_per_cm3": 4.66}, "thermal_conductivity": {"method": "Calculated by the harmonic theory of Allen and Feldman, in r²SCAN+rVV10 without spin, by our plane-wave PAW DFT code. That relaxed the cell's atoms again at its volume, to 0.003 eV/Å, and found its force constants by perturbation theory, at 300 eV and Γ. They were interpolated to 4×4×4 wavevectors. The long-ranged forces of the Born charges are left out in this cell, where the filled and empty levels at that k-point, which may be a defect's, lie within 0.5 eV, and the levels there are smeared by 0.05 eV. A mode's diffusivity sums its couplings to the others by the heat flux, and we gave that sum's delta function a Gaussian's standard deviation of 0.37 meV, which is four spacings of the lower half of the modes. The modes have Bose–Einstein statistics, and the structure is frozen at every temperature. Anharmonicity, the long free paths of sound waves, any electrons' heat and a film's interfaces are left out.", "known_error": "It usually reads low, and it failed its check on changes. For about 35 chalcogenide glasses and films at room temperature, it gave a median of about 0.75 of the measured value, and 0.6 to 1.15 for eight in ten. Most bulk selenides read about 0.7, as did Ge₂Sb₂Te₅, the best-measured film, while one laboratory's films and two Te-rich glasses mostly read high. It followed the changes among bulk Ge–Ga–Se glasses, but among like tellurides it did worse than assuming none. Other temperatures are unchecked, and many such glasses soften or crystallise below 600 K.", "at_300_k_w_per_m_k": 0.148, "along_x_y_and_z_at_300_k_w_per_m_k": [0.125, 0.171, 0.148], "by_temperature_w_per_m_k": {"100 K": 0.138, "150 K": 0.144, "200 K": 0.146, "250 K": 0.147, "300 K": 0.148, "400 K": 0.149, "500 K": 0.149, "600 K": 0.149}}, "run_times": ["r²SCAN+rVV10 relaxation, perturbation theory and Allen–Feldman sums in our DFT code (96 atoms): 766 s on 16 vCPUs (AMD EPYC)."]}